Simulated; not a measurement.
{"formula": "K4U3Si4O17", "space_group": "C2/m", "property": "magnetic ground state among collinear orders", "method": {"name": "r²SCAN+U (U = 1 eV on uranium)", "program": "dft", "known_error": "On oxides and halides of Ce and uranium we have tested it on only two measured magnets, which are too few to give its error."}, "notes": ["The moments are spins alone, and a site's is that within a sphere whose radius is about 0.4 of its atom's shortest bond.", "A label such as U1 counts that element's sites, in the structure's order.", "The values with spin–orbit coupling rest on a further run, with no atom moved and the spins started along c. All the others leave it out. A small change in an actinide's spin doesn't show that the coupling matters little.", "The moments on uranium are the spins alone, without the orbital moment, which opposes the spin and is usually as large or larger. The real moments on uranium, and their order, may be quite different, or they may vanish.", "In our tests on UO₂, CeO₂ and CeF₃, the gap in r²SCAN+U was about 1 to 3 eV too narrow (against the measured gaps in Chen and Kaltsoyannis, J. Phys. Chem. C 126, 11426, 2022; Lukens et al., Chemical Science, 2023; and Itoh et al., Journal of Luminescence, 2009).", "With spin–orbit coupling a gap in r²SCAN+U is usually too narrow, so it needn't be nearer the real one than the gap without."], "caution": "Some of these results are doubtful; see the notes after them.", "structure": {"cell": {"a": 11.471, "b": 7.547, "c": 11.619, "beta": 107.92}, "sites": [["K", "4i", 0.2856, 0, 0.4742], ["K", "4i", 0.3385, 0, 0.0539], ["U", "2a", 0, 0, 0], ["U", "4i", 0.0604, 0, 0.6877], ["Si", "8j", 0.154, 0.2962, 0.2359], ["O", "2c", 0, 0, 0.5], ["O", "4i", 0.1136, 0, 0.8697], ["O", "4i", 0.3996, 0, 0.7895], ["O", "8j", 0.0818, 0.1996, 0.3187], ["O", "8j", 0.1302, 0.2062, 0.1042], ["O", "8j", 0.202, 0.1997, 0.6849]], "relaxed_in": "r²SCAN+U (U = 1 eV on uranium)", "starting_structure": "a guess, made by putting other elements into another crystal's structure, and relaxing or resizing it with learned potentials"}, "values": {"magnetic_order": "antiferromagnetic", "kind_of_order_is_decided_in_this_method": true, "net_moment_μB_per_formula_unit": 0.0, "site_moments_μB": {"U1": [1.65, -1.65], "U2": [0.88, -0.88], "O2": [0.05, -0.05]}, "with_spin_orbit": {"sizes_of_spin_moments_μB": {"U": {"from": 0.82, "to": 1.53}}}, "without_it_on_the_same_k_points": {"sizes_of_spin_moments_μB": {"U": {"from": 0.88, "to": 1.65}}}, "list_of_orders": [{"order": "the ground state's order (spins opposed in none of the U1–U2 pairs at 3.90 Å, all of the U2–U2 pairs at 4.15 Å and all of the U1–U2 pairs at 6.45 Å)", "energy_meV_per_magnetic_atom": -3.6}, {"order": "spins opposed in none of the U1–U2 pairs at 3.90 Å, all of the U2–U2 pairs at 4.15 Å and half of the U1–U2 pairs at 6.45 Å", "energy_meV_per_magnetic_atom": -3.5}, {"order": "spins opposed in none of the U1–U2 pairs at 3.90 Å, all of the U2–U2 pairs at 4.15 Å and none of the U1–U2 pairs at 6.45 Å", "energy_meV_per_magnetic_atom": -3.5}, {"order": "parallel spins", "energy_meV_per_magnetic_atom": 0}]}, "ground_state": {"method": "r²SCAN+U", "program": "dft", "energy_above_hull_meV_per_atom": 11}, "notes_on_the_results": {"notes": ["By their coarse meshes of k-points, the list's energies can be several meV off.", "Spins are parallel out to 3.90 Å, and opposed in all of the U2–U2 pairs at 4.15 Å. The pairs that O bridges at over 140° are U–O–U at 4.15 Å (180°), all opposed.", "This is the lowest state found from 14 collinear starts. The list's distances and energies, per U, are from rougher runs with fewer k-points, on the structure relaxed from parallel spins. With the full k-points, and relaxed only where that promised a gain, this state lies 3.6 meV per U below parallel spins. Relaxing this order promised next to no gain, so its structure is the one to which the parallel start relaxed. The list leaves out further states, from −0.2 up.", "The electrons with a U may settle in several states, and this is the lowest that a search found in this cell. A run that starts from free atoms' orbitals, with high parallel spins, ends instead in another insulating state. That lies 4 meV per atom above the lowest state that a search of the orbitals finds, with both on a starting guess that a learned potential had relaxed and DFT hadn't.", "The ground state's band edges weren't searched for again with spin–orbit coupling, so its gap with that may be too wide."]}}